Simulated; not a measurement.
{"formula": "Bi4Si3O12", "space_group": "I-43d", "property": "relaxed structure and ground state", "method": {"name": "PBE+D3", "program": "dft", "in_general": "The crystal is relaxed with density functional theory in a plane-wave PAW code, using PBE+D3, with spin. That is PBE, a GGA functional, with the D3(BJ) correction for dispersion forces. DFT starts from a learned potential's guess (PET-MAD or PET-OMat) where that lies near the starting structure, and from the starting structure too where the guess goes far. A few collinear magnetic orders are tried wherever a moment survives, and the relaxation keeps the starting symmetry unless such an order lowers it. All this is at 0 K, for perfectly ordered crystals, without zero-point energy, spin–orbit coupling or a Hubbard U.", "caveats": ["Spin–orbit coupling, which is left out, may narrow this gap. In our tests on 266 insulators with bismuth, pooled over methods from PBE and r²SCAN to hybrids and G₀W₀, it took 0.45 eV off the gap in the median, and up to 1.7."]}, "values": {"volume_Å3_per_atom": 14.46, "density_g_per_cm3": 6.72, "formation_energy_eV_per_atom": -2.063, "band_gap_eV": 4.0, "least_direct_gap_eV": 4.06, "magnetic_order": "none"}, "structure": {"cell": {"a": 10.32}, "sites": [["Bi", "16c", 0.0818, 0.0818, 0.0818], ["Si", "12a", 0.375, 0, 0.25], ["O", "48e", 0.0387, 0.1194, 0.69]], "relaxed_in": "PBE+D3", "starting_structure": "a measured one from the Crystallography Open Database", "before_relaxation": {"space_group": "I-43d", "cell": {"a": 10.287}, "sites": [["Bi", "16c", 0.0849, 0.0849, 0.0849], ["Si", "12a", 0.375, 0, 0.25], ["O", "48e", 0.0389, 0.119, 0.691]]}}, "measured": ["Measured at an unlisted temperature: a = 10.287 Å (Zeitschrift für Kristallographie 212, 48, 1997; COD 9011510). The relaxed volume is 1.0% larger. In the measured cell, the relaxed fractional coordinates put every atom within 0.06 Å of its measured place."], "notes_on_the_results": {"notes": ["Relaxed Bi₄Si₃O₁₂: space group I-43d, 38 atoms in the primitive cell, 14.46 Å³ per atom, 6.72 g/cm³", "Neighbours: Bi has 6 O (3 at 2.21 and 3 at 2.58 Å). Si has 4 O at 1.64 Å [SiO₄ tetrahedron, angles 107 to 114°]. O has 1 Si at 1.64 Å and 2 Bi at 2.21 and 2.58 Å. The shortest Bi–Si distance is 3.55 Å and Bi–Bi 3.86 Å.", "Formation energy: −2.063 eV per atom, from rhombohedral Bi (space group R-3m), Si (space group Fd-3m) and O₂ molecules.", "Magnetism: no moments survive from a start with parallel spins.", "Band gap (PBE+D3): 4.00 eV, indirect, from H to a point near k = (0.53, 0, 0). At their nearest, the two edges' k-points lie 0.28 Å⁻¹ apart. The least direct gap is 4.06 eV, at a point near k = (0.8, 0, 0). Spin–orbit coupling, which is left out, may narrow this gap. In our tests on 266 insulators with bismuth, pooled over methods from PBE and r²SCAN to hybrids and G₀W₀, it took 0.45 eV off the gap in the median, and up to 1.7. Here k is in the reciprocal axes of the conventional cell."]}, "run_times": {"this_calculation": ["The learned potential PET-MAD, first guess at the structure, which DFT may not use (38 atoms): 10 s on 4 vCPUs (AMD EPYC).", "PBE+D3 single point, 2 runs (38 atoms): 22 s (5×5×5 k-mesh) and 31 s (3×3×3 k-mesh, spin-polarised) on 4 vCPUs (AMD EPYC).", "PBE+D3 relaxation (38 atoms, 3×3×3 k-mesh, 7 steps): 87 s on 4 vCPUs (AMD EPYC).", "PBE+D3 single point with band energies, 3 runs (38 atoms, 3×3×3 k-mesh): from 16 s (bands at 17 k-points) to 22 s (bands at 22 k-points) on 16 vCPUs (AMD EPYC), summing to 56 s.", "PBE+D3 single point with band energies (38 atoms, 3×3×3 k-mesh, bands at 12 k-points): 40 s on 4 vCPUs (AMD EPYC).", "s-dftd3, D3 dispersion energies at several volumes (38 atoms): 1 s on 4 vCPUs (Intel Xeon).", "Together these used 28 vCPU-minutes."]}}